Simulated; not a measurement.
{"formula": "Cs3BO3", "space_group": "Pbam", "property": "orbital make-up of the electronic states", "method": {"name": "r²SCAN, with Löwdin's projections of the states", "program": "our DFT code", "known_error": "In our tests on 61 crystals, our DFT code and VASP agreed within 0.05 eV on a centre and 1 point on a share nine times in ten, but another choice of orbitals often changes a share by 10 to 60% of itself, and typically moves a centre by 0.1 eV, or by 0.3 for an early metal's d and 0.7 for a metal's p."}, "notes": ["Our DFT code projects the states on free atoms' orbitals, made orthogonal by Löwdin's method, and our own script averages over energy, so counts and shares are approximate.", "A shell's centre is the mean energy of the middle 80% of its filled states, over all its element's atoms, and its marks are the means around their 10% and 90% points. Its count includes its share of the bonds, so a formally empty shell has one too.", "What a shell has below the lowest energy that is counted, as in the 2s bands of N, O and F, is left out, so its count can be short.", "Energies are from the valence-band top, and states are counted down to −12 eV, or −17 for Cs 5p. A shell may have gaps between its marks, so its centre is a mean and needn't be a level. Weight in a distant band can pull a mark far out, and the centre too.", "The shares of the highest filled and the lowest empty state are means over any states that are degenerate with them. Those within 0.3 eV can differ, since a flatter band nearby can outweigh that state.", "The empty d shell of Cs isn't projected on, so the other atoms' shares take in part of that weight.", "These states are calculated without spin–orbit coupling, which would split Cs 5p.", "The remaining notes are on the crystal's structure and ground state.", "A real form can lie above another if it is made at high pressure or temperature. DFT can also misrank two forms, as r²SCAN puts rutile above anatase, and hcp Co above bcc.", "The gap in r²SCAN is typically 20 to 30% too narrow, by our tests."], "caution": "Some of these results are doubtful; see the notes after them.", "structure": {"cell": {"a": 11.004, "b": 11.061, "c": 10.469}, "sites": [["Cs", "4e", 0, 0, 0.184], ["Cs", "4f", 0, 0.5, 0.3154], ["Cs", "4g", 0.0193, 0.3308, 0], ["Cs", "4h", 0.1691, 0.0156, 0.5], ["Cs", "8i", 0.2467, 0.744, 0.2495], ["B", "4g", 0.2441, 0.5338, 0], ["B", "4h", 0.0342, 0.7556, 0.5], ["O", "4g", 0.1655, 0.1214, 0], ["O", "4h", 0.1204, 0.6638, 0.5], ["O", "8i", 0.0069, 0.1971, 0.3839], ["O", "8i", 0.1977, 0.4919, 0.1162]], "relaxed_in": "r²SCAN", "starting_structure": "a calculated one from the Materials Project"}, "values": {"filled_shells": {"Cs 5p": {"electrons_per_atom": 5.9, "centre_eV": -8.26, "lower_mark_eV": -9.1, "upper_mark_eV": -7.5}, "B 2p": {"electrons_per_atom": 1.1, "centre_eV": -3.51, "lower_mark_eV": -5.5, "upper_mark_eV": -3.1}, "O 2p": {"electrons_per_atom": 5.2, "centre_eV": -2.01, "lower_mark_eV": -4.6, "upper_mark_eV": -0.4}}, "shares_within_0.3_eV_of_the_valence_band_top_percent": {"O 2p": 95, "the rest": 5}, "shares_within_0.3_eV_of_the_conduction_band_bottom_percent": {"O 2p": 2, "B 2p": 1, "the rest": 97}, "shares_of_the_highest_filled_state_percent": {"O 2p": 95, "the rest": 5}, "shares_of_the_lowest_empty_state_percent": {"O 2p": 1, "the rest": 99}}, "ground_state": {"method": "r²SCAN", "program": "our DFT code", "energy_above_hull_meV_per_atom": 6, "magnetic_order": "none"}, "notes_on_the_results": {"notes": ["The highest energy at which Cs 5p holds most of the states is −7.49 eV, and the next band begins 2.45 eV above that.", "The rest of the states lies in shells that aren't named, such as most elements' outer s, or in no orbital, as between the atoms. At the conduction-band bottom it is so large that the named shells are a poor description. Most metals' empty p shells aren't projected on, so their neighbours' counts and shares take in part of that weight.", "The remaining notes are on the crystal's structure and ground state.", "The crystal lies 6 meV per atom above another structure of this formula, one from our own calculations in space group Cmcm."]}, "run_times": {"this_property": ["Our DFT code, r²SCAN single point with density of states (56 atoms, 3×3×3 k-mesh, 150-point k-mesh for the density of states): 3.0 min on 16 vCPUs (AMD EPYC)."]}}